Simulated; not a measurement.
{"formula": "Sr2MgBiSb", "space_group": "Cmc2_1", "property": "band gap", "method": {"name": "HSE06, without phonons or spin–orbit coupling, but for the values that name the coupling", "program": "dft", "known_error": "In our tests on 56 compounds of Tl, Pb or Bi, HSE06 without spin–orbit coupling missed the measured gap by 0.5 eV on average, and was usually too wide."}, "notes": ["HSE06's band edges were sought on its k-mesh, at points where the ground state's bands lie at or near their edges, and where its own levels pointed to a narrower gap. So a place that symmetry doesn't fix is usually taken from those bands, and is only rough.", "The change that spin–orbit coupling makes to the gap is from HSE06 made self-consistent with it.", "In our tests on 16 gaps under 4 eV, HSE06 with the coupling was 0.2 eV narrower than measured on average, and it can be 1 eV narrower in an ionic crystal.", "Coordinates of k are in the reciprocal axes of the conventional cell."], "values": {"band_gap_eV": 1.3, "gap_type": "indirect", "valence_top_at": "near k = (0.03, 0.13, 0)", "conduction_bottom_at": "zone-boundary point k = (0, 1, 0)", "least_direct_gap_eV": 1.48, "least_direct_gap_at": "zone-boundary point k = (0, 1, 0)", "band_gap_with_spin_orbit_eV": 0.88, "least_direct_gap_with_spin_orbit_eV": 1.08}, "structure": {"cell": {"a": 4.802, "b": 17.878, "c": 8.069}, "sites": [["Sr", "4a", 0, 0.0297, 0], ["Sr", "4a", 0, 0.2056, 0.3367], ["Mg", "4a", 0, 0.4046, 0.1571], ["Bi", "4a", 0, 0.4336, 0.7879], ["Sb", "4a", 0, 0.1708, 0.7431]], "relaxed_in": "r²SCAN+rVV10", "starting_structure": "a calculated one from the Open Quantum Materials Database"}, "ground_state": {"method": "r²SCAN+rVV10", "program": "dft", "energy_above_hull_meV_per_atom": 1, "band_gap_eV": 1.14, "band_gap_with_spin_orbit_eV": 0.75, "magnetic_order": "none"}, "run_times": {"this_property": ["HSE06 single point with band energies, 2 runs (10 atoms, bands at 2 k-points): 22 s (12 k-points) and 48 s (48 k-points) on 16 vCPUs (AMD EPYC).", "HSE06+SOC single point with band energies (10 atoms, 12 k-points, bands at 2 k-points): 2.4 min on 16 vCPUs (AMD EPYC).", "Together these used 56 vCPU-minutes."]}}